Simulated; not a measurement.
{"formula": "Cs4NaPu3Br12", "space_group": "Im-3m", "property": "band gap", "method": {"name": "HSE06, without phonons or spin–orbit coupling", "program": "dft"}, "notes": ["HSE06 exaggerates a metal's splitting of the spins, and can make a half-metal of one that really has no such gap, or no moments.", "The calculation keeps the crystal's symmetry, so it could miss a gap that needs orbitals or charges to order, or atoms to pair.", "The remaining notes are on the crystal's structure and ground state.", "A partly filled 5f shell has several states in r²SCAN, and a calculation can end in one that is up to 0.1 eV per atom above the lowest, with another gap and another ranking of the magnetic orders. In our tests, r²SCAN's volumes for metals with moments on plutonium ran from 6% too small to 10% too large. In our tests, r²SCAN put plutonium's dihalides, Pu₂Cl₅ and Pu₂Br₅ 50 to 150 meV per atom below mixtures of the metal and the trihalide. That is doubtful, since a study of the phase diagram of Pu and PuCl₃ found no lower chloride (Los Alamos report LADC-5728).", "The ground state's moments on plutonium are the spins alone, without the orbital moments that spin–orbit coupling brings. The real moments on plutonium, and their order, may be quite different, and in many such metals they vanish.", "DFT can miss strong correlation in the 5f bands of plutonium, so the real states at the Fermi level may be quite different.", "Without a U, r²SCAN+rVV10 can turn an insulating oxide or halide with moments into a metal.", "r²SCAN+rVV10 can give a metal moments that are too large, or that the real one lacks, and can choose the wrong order."], "caution": "Some of these results are doubtful; see the notes after them.", "structure": {"cell": {"a": 11.577}, "sites": [["Cs", "8c", 0.25, 0.25, 0.25], ["Na", "2a", 0, 0, 0], ["Pu", "6b", 0, 0.5, 0.5], ["Br", "12d", 0.25, 0, 0.5], ["Br", "12e", 0.2499, 0, 0]], "relaxed_in": "r²SCAN+rVV10", "starting_structure": "a calculated one from the Alexandria database"}, "values": {"band_gap_eV": 0.0, "gap_of_one_spin_eV": 5.44}, "ground_state": {"method": "r²SCAN+rVV10", "program": "dft", "energy_above_hull_meV_per_atom": 6, "band_gap_eV": 0.0, "band_gap_with_spin_orbit_eV": 0.0, "magnetic_order": "ferromagnetic"}, "notes_on_the_results": {"notes": ["It is a half-metal in HSE06: the minority spin has a gap of 5.44 eV, with the Fermi level about 4.1 eV above the gap's lower edge.", "In r²SCAN+rVV10 it is a half-metal too.", "The remaining notes are on the crystal's structure and ground state.", "A distortion to a lower symmetry strains the crystal by up to 0.2% and shifts atoms by up to 0.05 Å, which is averaged out in the structure that is given."], "on_the_method": {"known_error": "In our tests HSE06 and r²SCAN disagreed on which magnets are half-metals, as on Co₂MnSi and Co₂FeSi, and we have no test of one spin's gap against measurement."}}, "run_times": {"this_property": ["HSE06 single point with band energies, 2 runs (20 atoms, 3×3×3 k-mesh, bands at 6 k-points, spin-polarised): 17 min to 4.3 h each on 32 vCPUs (Intel Xeon).", "PBEsol+U single point, 5 runs (20 atoms, 4 k-points, spin-polarised): 42 s to 3.4 min each on 4 vCPUs (Intel Xeon), summing to 9.1 min.", "PBEsol+U search for the lowest filling of the orbitals (20 atoms, 4 k-points, spin-polarised, light settings): 18 min on 4 vCPUs (Intel Xeon).", "Together these used 147 vCPU-hours."]}}